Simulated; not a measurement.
{"formula": "ScZr3Pt2", "space_group": "Pmc2_1", "property": "electric field gradients and quadrupole couplings", "method": {"name": "r²SCAN", "program": "dft", "known_error": "These runs use's own PAW data, which differ from the ground state's."}, "notes": ["The gradients are for atoms at rest. Vzz is the tensor's principal value of largest size. A coupling is the size of eQVzz/h, for the isotope's tabulated quadrupole moment Q (Stone, IAEA, INDC(NDS)-0833, 2021). A site's number counts its element's sites in the structure's order.", "Spin–orbit coupling is left out, which can move the gradients at and beside Pt. In our tests it moved some heavy elements' by next to nothing, and Bi's in Bi₂Se₃ by over half."], "caution": "Some of these results are doubtful; see the notes after them.", "structure": {"cell": {"a": 4.6, "b": 8.173, "c": 6.631}, "sites": [["Sc", "2a", 0, 0.0684, 0], ["Zr", "2a", 0, 0.334, 0.3536], ["Zr", "2b", 0.5, 0.1625, 0.67], ["Zr", "2b", 0.5, 0.4263, 0.0179], ["Pt", "2a", 0, 0.3382, 0.7579], ["Pt", "2b", 0.5, 0.1614, 0.2653]], "relaxed_in": "r²SCAN", "starting_structure": "a calculated one from the Alexandria database"}, "values": {"sites": {"Sc": {"Vzz_1e21_V_per_m2": -2.2, "asymmetry": 0.0, "isotope": "45Sc", "quadrupole_coupling_size_MHz": 11.7, "highest_NQR_line_MHz": 2.51}, "Zr1": {"Vzz_1e21_V_per_m2": 5.44, "asymmetry": 0.43, "isotope": "91Zr", "quadrupole_coupling_size_MHz": 23.1, "highest_NQR_line_MHz": 6.71}, "Zr2": {"Vzz_1e21_V_per_m2": 6.05, "asymmetry": 0.53, "isotope": "91Zr", "quadrupole_coupling_size_MHz": 25.7, "highest_NQR_line_MHz": 7.35}, "Zr3": {"Vzz_1e21_V_per_m2": -5.74, "asymmetry": 0.25, "isotope": "91Zr", "quadrupole_coupling_size_MHz": 24.4, "highest_NQR_line_MHz": 7.24}, "Pt1": {"Vzz_1e21_V_per_m2": 13.8, "asymmetry": 0.16, "Vzz_axis": "towards a neighbouring Zr"}, "Pt2": {"Vzz_1e21_V_per_m2": 15.7, "asymmetry": 0.59, "Vzz_axis": "along c (towards a neighbouring Zr)"}}}, "ground_state": {"method": "r²SCAN", "program": "dft", "energy_above_hull_meV_per_atom": 0, "magnetic_order": "none"}, "notes_on_the_results": {"notes": ["By Löwdin's projections in the DFT code, Pt1's d orbitals hold 8.81 electrons, and dxy + dx²−y² − (dxz + dyz)/2 − dz² is −0.01, with z along the axis of Vzz; Pt2's d orbitals hold 8.82 electrons, and dxy + dx²−y² − (dxz + dyz)/2 − dz² is 0.00, with z along the axis of Vzz. These counts move charge from anions to cations, so they compare only between sites with like neighbours, and to about 0.03 electron. A positive imbalance makes Vzz more positive, but uneven p orbitals, which aren't counted, often outweigh it.", "The gradient at Pt1 and Pt2 is what is left of large parts that cancel.", "At Sc, Zr1, Zr2 and Zr3, a coarser mesh of k-points may change the gradient by up to a quarter, or by 0.04 × 10²¹ V/m² where it is small.", "We haven't compared a gradient at Pt1 and Pt2 with measurement, so the known error doesn't cover it."]}, "run_times": {"this_property": ["r²SCAN single point with electric field gradients (12 atoms, 756 k-points): 1.8 min on 4 vCPUs (Intel Xeon).", "r²SCAN single point with electric field gradients on a coarser k-mesh as a check (12 atoms, 360 k-points): 90 s on 4 vCPUs (Intel Xeon).", "r²SCAN single point (12 atoms, 360 k-points): 27 s on 16 vCPUs (AMD EPYC).", "Together these used 20 vCPU-minutes."]}}